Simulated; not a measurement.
{"material": "amorphous SiO₂/largely crystalline HfO₂ with an oxide layer of 75% Ce and 25% Dy", "family": "dipole layers between amorphous silica and largely crystalline hafnia", "design": {"dopant": "Ce", "codopant": "Dy", "share": 25}, "added_cations_1e14_per_cm2": {"Ce": 5.44, "Dy": 1.81}, "method": "Learned potentials made this structure. NEP89 quenched the two films, and PET-MAD relaxed them, and then, with every mass set to 25 u, melted the middle of the stack at 5000 K, held it at 3200 K for 4.5 ps, cooled it to 1400 K in 9 ps and then to 100 K, and relaxed it. r²SCAN in our DFT code at 500 eV (PAW, Γ point, dipole correction) then relaxed it for up to 12 steps, towards 0.12 eV/Å. Atoms tagged 0 stayed where the potentials put them, and those tagged 2 moved as one body. The undoped stacks' and crystalline oxides' values were calculated beforehand in our DFT code, with the same PAW files. A threshold shift is the vacuum step of a blank, which is the same stack with a layer of HfO₂, less this stack's. The learned potential is poor for open 4f shells, so it melted Y in place of Dy, and only the DFT relaxation tells the two apart. There Dy is trivalent, with its 4f electrons held in the core, so their levels are left out of the gap.", "check_against_measurements": "This method missed its check: for six elements, differences between mean shifts were 0.32 V off, where 0.25 was allowed and predicting no change gives 0.44. That supports a large change's direction, and not its size. The other quantities are unchecked. No measured shift was compared for Ce. Measured with Dy alone, in other stacks: about −0.25 V from a 1 nm cap, of which an unknown share reached the interface (Van Elshocht et al., Journal of Vacuum Science and Technology B 27, 209, 2009).", "limits": "There is no silicon channel, gate metal or fixed charge, and the layer was put at the interface by hand. The potentials have no explicit long-range electrostatics. PET-MAD's energies favour large dipoles more than r²SCAN's do, so it probably exaggerates differences between layers. The slab's free faces can set its gap. The melt's height is fixed by an assumed volume for each oxide, which the added thickness mostly repeats.", "note": "This is one small glass. Its step scatters from glass to glass by 0.6 to 1.2 V, depending on the layer, so only the mean of many is a prediction. A state's shares are as our DFT code divides it among the atoms, and another division would give other shares.", "caution": "Some of these results are doubtful; see the notes after them.", "zero_of_the_shifts": "The blank only adds HfO₂ to HfO₂, which should shift nothing, yet its vacuum step lies 0.26 ± 0.05 V from that of the stack with no layer, for an unknown cause. So the zero of these shifts is unsure by about that much, and those from the blank were mostly more negative than the measured ones.", "threshold_shift_of_all_cells_V": {"mean": -0.391, "standard_error": 0.057, "cells": 126, "mean_from_the_stack_with_no_layer": -0.13}, "r2SCAN": {"vacuum_step_hafnia_less_silica_eV": -0.755, "slab_gap_eV": 1.345, "highest_filled_state_shares": {"Si": 0.05, "O": 0.94, "Hf": 0.0, "Ce": 0.01, "Dy": 0.0}, "lowest_empty_state_shares": {"Si": 0.0, "O": 0.03, "Hf": 0.0, "Ce": 0.97, "Dy": 0.0}, "threshold_shift_V": -0.772, "largest_force_left_eV_per_angstrom": 0.44, "dopants": {"Ce": {"effective_coordination_number": 4.94, "oxygen_bond_angstrom": 2.227, "share_of_its_oxygens_on_Si": 0.37, "share_of_its_oxygens_on_Hf": 0.52}, "Dy": {"effective_coordination_number": 5.86, "oxygen_bond_angstrom": 2.302, "share_of_its_oxygens_on_Si": 0.15, "share_of_its_oxygens_on_Hf": 0.62}}, "Si_O_Si_bridges": 43, "oxygens_on_one_Si": 10, "O_O_bonds": 0}, "structure_from_the_learned_potentials": {"cell_angstrom": [10.5, 10.5, 29.0], "elements": "Si O O O O O O O O O Si O Si O O Si Si Si O O O O Si O O O O O Si O O Si O O O Si Si O O O O O O O O Si O Si O O Si Si Si O Si Si Si Si O O Si O O Si O O O Si O O Si O O O Hf Hf Hf O O Hf Hf O O O O Hf O O O Hf O O Hf O O O Hf O O Hf Hf Hf O Hf O O O O Hf O Hf O O O Hf Hf O O O O Hf O Hf O Hf O O O O Hf O O O O O O O Hf O O O O Hf Hf O O O Ce Dy O Ce O Dy O O O O Ce Ce Ce O O O O O O Ce", "tags": "10111111100010110000100100100100111111000100100010111111100011001100011121121111111122221112121212122121122122222111212221212212122211211121122211111111111111111111111", "positions_angstrom": [[6.709, 4.119, 11.297], [1.604, 3.578, 8.476], [9.102, 1.737, 9.178], [10.117, 3.922, 10.194], [7.699, 2.909, 10.939], [8.22, 9.886, 9.923], [6.992, 10.0, 12.467], [5.936, 4.589, 9.947], [5.396, 9.623, 10.561], [5.848, 6.997, 8.839], [1.526, 3.075, 6.943], [8.261, 9.441, 5.212], [9.202, 2.628, 10.494], [1.726, 1.472, 6.878], [10.193, 6.512, 11.575], [10.116, 5.876, 15.109], [8.939, 3.014, 5.858], [4.393, 4.19, 6.885], [9.164, 0.213, 7.335], [5.529, 4.785, 5.826], [4.209, 1.381, 10.149], [5.599, 0.946, 6.04], [9.341, 0.075, 5.717], [1.51, 0.296, 12.559], [7.541, 5.536, 7.396], [2.897, 3.779, 6.279], [5.641, 3.569, 12.366], [0.413, 10.182, 5.455], [8.28, 0.438, 8.655], [2.274, 7.289, 12.1], [4.138, 5.215, 8.118], [7.196, 8.347, 5.844], [1.686, 5.502, 10.188], [7.976, 7.862, 11.704], [0.576, 0.049, 10.012], [0.255, 0.424, 11.56], [1.477, 9.385, 9.319], [7.718, 5.327, 11.769], [1.435, 9.415, 7.695], [3.192, 10.084, 5.807], [8.231, 4.339, 5.155], [9.677, 9.774, 12.144], [5.116, 2.912, 7.581], [6.744, 0.899, 8.37], [8.462, 6.626, 9.518], [7.1, 5.345, 5.836], [7.702, 2.66, 6.882], [7.386, 6.855, 8.34], [2.937, 9.561, 9.94], [7.171, 6.848, 5.156], [1.243, 3.967, 9.992], [4.958, 5.769, 9.418], [5.389, 9.648, 12.195], [2.794, 8.808, 15.022], [4.312, 10.363, 9.619], [8.624, 6.509, 11.13], [8.182, 9.437, 11.504], [1.708, 10.411, 6.439], [7.702, 8.119, 7.373], [9.097, 1.572, 5.066], [3.944, 6.837, 12.252], [4.28, 5.735, 13.343], [4.488, 10.1, 8.036], [6.295, 1.896, 7.179], [0.933, 7.964, 9.843], [9.944, 1.795, 11.663], [5.653, 8.899, 5.862], [4.717, 10.113, 6.427], [10.487, 3.394, 6.369], [2.026, 3.081, 11.076], [1.171, 6.804, 10.94], [4.186, 6.367, 10.696], [4.519, 5.975, 23.934], [0.944, 5.894, 20.221], [4.982, 5.856, 18.325], [5.958, 9.478, 22.407], [10.138, 2.513, 18.713], [3.424, 2.435, 19.992], [5.015, 2.223, 16.482], [7.593, 0.762, 19.837], [2.348, 7.804, 19.827], [0.529, 9.074, 16.041], [6.194, 2.479, 20.27], [8.713, 6.027, 20.09], [2.077, 5.977, 23.882], [0.707, 2.478, 22.402], [9.77, 9.477, 23.933], [4.843, 0.728, 22.116], [3.563, 7.885, 17.912], [4.875, 2.486, 18.559], [9.01, 4.231, 18.306], [10.092, 7.728, 22.119], [4.935, 9.527, 18.468], [4.844, 7.726, 22.12], [5.369, 9.849, 16.366], [10.093, 4.228, 22.118], [2.101, 7.456, 16.483], [2.077, 2.478, 23.875], [6.164, 7.791, 18.276], [8.623, 4.226, 23.511], [5.96, 2.477, 22.412], [7.575, 4.254, 19.822], [9.77, 5.977, 23.933], [7.578, 7.735, 19.78], [1.03, 4.059, 18.206], [4.843, 4.226, 22.119], [2.119, 0.725, 21.92], [6.198, 4.155, 18.344], [0.708, 5.978, 22.407], [2.077, 9.481, 23.88], [3.371, 4.225, 23.508], [7.328, 2.48, 23.889], [7.371, 4.223, 21.926], [3.53, 9.46, 19.975], [2.376, 4.229, 19.771], [10.155, 5.935, 18.589], [7.371, 0.733, 21.927], [0.942, 2.506, 20.299], [7.37, 7.727, 21.926], [4.518, 9.476, 23.931], [3.371, 0.726, 23.505], [8.681, 9.524, 19.669], [5.957, 5.976, 22.409], [5.794, 6.028, 16.37], [3.372, 7.726, 23.509], [7.328, 9.481, 23.88], [6.209, 9.485, 20.245], [2.121, 4.229, 21.921], [1.03, 9.468, 20.297], [8.622, 7.727, 23.51], [9.771, 2.476, 23.931], [10.092, 0.727, 22.115], [8.738, 2.465, 20.163], [8.573, 6.367, 15.127], [4.518, 2.475, 23.934], [3.704, 4.162, 18.137], [0.792, 0.822, 18.35], [2.241, 0.655, 19.778], [7.328, 5.978, 23.882], [0.317, 6.078, 16.605], [0.546, 6.994, 14.313], [2.12, 7.727, 21.925], [0.708, 9.477, 22.406], [8.623, 0.727, 23.51], [2.96, 5.787, 16.052], [3.64, 2.832, 14.155], [4.542, 0.293, 12.972], [3.602, 0.712, 15.64], [7.028, 1.042, 16.302], [4.821, 8.18, 12.626], [3.694, 2.209, 12.084], [8.155, 9.551, 16.202], [1.814, 3.979, 15.979], [6.179, 5.987, 20.146], [3.61, 0.654, 18.122], [8.717, 1.19, 17.898], [8.768, 7.455, 17.996], [1.097, 8.933, 13.83], [9.956, 9.555, 17.78], [5.444, 4.174, 14.692], [6.947, 2.948, 14.972], [6.204, 0.766, 18.379], [1.007, 7.684, 18.318], [1.993, 1.745, 15.992], [3.471, 6.035, 19.8], [0.074, 4.385, 14.757], [7.142, 7.686, 16.118]]}, "structure_after_r2SCAN": {"cell_angstrom": [10.5, 10.5, 29.0], "elements": "Si O O O O O O O O O Si O Si O O Si Si Si O O O O Si O O O O O Si O O Si O O O Si Si O O O O O O O O Si O Si O O Si Si Si O Si Si Si Si O O Si O O Si O O O Si O O Si O O O Hf Hf Hf O O Hf Hf O O O O Hf O O O Hf O O Hf O O O Hf O O Hf Hf Hf O Hf O O O O Hf O Hf O O O Hf Hf O O O O Hf O Hf O Hf O O O O Hf O O O O O O O Hf O O O O Hf Hf O O O Ce Dy O Ce O Dy O O O O Ce Ce Ce O O O O O O Ce", "tags": "10111111100010110000100100100100111111000100100010111111100011001100011121121111111122221112121212122121122122222111212221212212122211211121122211111111111111111111111", "positions_angstrom": [[6.676, 4.12, 11.264], [1.604, 3.578, 8.476], [9.091, 1.723, 9.212], [10.029, 4.003, 10.092], [7.694, 2.923, 10.957], [8.187, 9.848, 9.878], [6.928, 10.024, 12.438], [5.925, 4.581, 9.907], [5.357, 9.797, 10.528], [5.848, 6.997, 8.839], [1.526, 3.075, 6.943], [8.261, 9.441, 5.212], [9.195, 2.678, 10.482], [1.726, 1.472, 6.878], [10.144, 6.533, 11.609], [10.107, 5.641, 14.647], [8.939, 3.014, 5.858], [4.393, 4.19, 6.885], [9.164, 0.213, 7.335], [5.529, 4.785, 5.826], [3.849, 1.36, 10.023], [5.599, 0.946, 6.04], [9.341, 0.075, 5.717], [1.468, 0.26, 12.564], [7.541, 5.536, 7.396], [2.897, 3.779, 6.279], [5.573, 3.555, 12.288], [0.413, 10.182, 5.455], [8.28, 0.438, 8.655], [2.205, 7.326, 11.94], [4.138, 5.215, 8.118], [7.196, 8.347, 5.844], [1.502, 5.688, 9.902], [7.963, 7.903, 11.728], [0.667, 0.199, 9.997], [0.257, 0.509, 11.541], [1.424, 9.43, 9.315], [7.635, 5.358, 11.759], [1.435, 9.415, 7.695], [3.192, 10.084, 5.807], [8.231, 4.339, 5.155], [9.606, 9.893, 12.061], [5.116, 2.912, 7.581], [6.744, 0.899, 8.37], [8.444, 6.644, 9.537], [7.1, 5.345, 5.836], [7.702, 2.66, 6.882], [7.386, 6.855, 8.34], [2.914, 9.383, 9.897], [7.171, 6.848, 5.156], [1.152, 4.116, 9.908], [4.949, 5.775, 9.4], [5.314, 9.714, 12.148], [2.542, 8.689, 14.766], [4.182, 10.35, 9.584], [8.566, 6.53, 11.149], [8.12, 9.476, 11.464], [1.708, 10.411, 6.439], [7.702, 8.119, 7.373], [9.097, 1.572, 5.066], [3.863, 6.861, 12.18], [4.162, 5.776, 13.272], [4.488, 10.1, 8.036], [6.295, 1.896, 7.179], [0.67, 8.135, 9.901], [10.013, 1.916, 11.652], [5.653, 8.899, 5.862], [4.717, 10.113, 6.427], [10.487, 3.394, 6.369], [1.947, 3.395, 11.089], [1.056, 6.883, 10.838], [4.126, 6.351, 10.639], [4.114, 5.716, 23.443], [0.561, 5.624, 19.75], [4.468, 5.597, 17.679], [5.553, 9.219, 21.916], [9.778, 2.269, 18.234], [3.072, 2.144, 19.574], [4.798, 1.996, 16.018], [7.262, 0.519, 19.381], [2.035, 7.572, 19.378], [0.181, 8.825, 15.606], [5.828, 2.244, 19.782], [8.33, 5.76, 19.608], [1.672, 5.718, 23.392], [0.303, 2.218, 21.911], [9.365, 9.218, 23.443], [4.438, 0.469, 21.625], [3.276, 7.732, 17.516], [4.54, 2.196, 18.125], [8.64, 3.986, 17.822], [9.687, 7.468, 21.628], [4.629, 9.268, 18.016], [4.439, 7.467, 21.63], [5.107, 9.63, 15.9], [9.688, 3.969, 21.627], [1.828, 7.193, 16.09], [1.672, 2.219, 23.384], [5.859, 7.561, 17.728], [8.219, 3.967, 23.02], [5.556, 2.218, 21.921], [7.155, 4.029, 19.308], [9.365, 5.718, 23.443], [7.172, 7.436, 19.295], [0.685, 3.768, 17.738], [4.438, 3.967, 21.629], [1.714, 0.466, 21.429], [5.796, 3.919, 17.799], [0.304, 5.719, 21.917], [1.673, 9.222, 23.39], [2.966, 3.966, 23.017], [6.924, 2.221, 23.399], [6.966, 3.964, 21.436], [3.179, 9.245, 19.548], [2.003, 3.93, 19.308], [9.812, 5.649, 18.136], [6.966, 0.474, 21.436], [0.562, 2.247, 19.819], [6.965, 7.468, 21.435], [4.114, 9.217, 23.44], [2.966, 0.466, 23.015], [8.301, 9.249, 19.234], [5.553, 5.717, 21.919], [5.722, 5.769, 15.87], [2.968, 7.466, 23.018], [6.923, 9.222, 23.39], [5.835, 9.205, 19.762], [1.716, 3.97, 21.431], [0.632, 9.214, 19.766], [8.218, 7.468, 23.019], [9.367, 2.217, 23.44], [9.687, 0.468, 21.625], [8.364, 2.237, 19.675], [8.646, 6.314, 14.543], [4.114, 2.216, 23.443], [3.326, 3.777, 17.696], [0.479, 0.578, 17.868], [1.912, 0.412, 19.31], [6.924, 5.719, 23.392], [0.146, 5.74, 16.215], [0.837, 6.666, 14.148], [1.716, 7.468, 21.434], [0.303, 9.218, 21.915], [8.219, 0.468, 23.02], [2.997, 5.593, 16.099], [3.359, 2.943, 13.946], [4.476, 0.363, 12.921], [3.347, 0.462, 15.211], [6.788, 0.761, 15.87], [4.74, 8.233, 12.501], [3.571, 2.328, 11.932], [7.932, 9.301, 15.778], [1.74, 3.737, 15.568], [5.769, 5.747, 19.62], [3.308, 0.409, 17.659], [8.415, 0.88, 17.478], [8.483, 7.199, 17.53], [0.807, 8.756, 13.585], [9.682, 9.3, 17.49], [5.396, 3.901, 14.612], [6.951, 2.68, 14.73], [5.899, 0.514, 17.924], [0.717, 7.444, 17.853], [1.723, 1.539, 15.561], [3.063, 5.76, 19.24], [0.048, 4.165, 14.242], [7.004, 7.464, 15.651]]}, "notes_on_the_results": {"known_limit": "Where our DFT code holds a lanthanide's 4f shell in the core, it uses pslibrary's PAW files with an added f projector. That projector was set by agreement with VASP, so a repeat in VASP isn't wholly independent. "}, "run_times": ["melt and quench of 2 cells with the learned potential PET-MAD, 64 runs (167 atoms): 2,269 to 6,037 s each on 4 vCPUs (AMD EPYC, Intel Xeon).", "r²SCAN relaxation in our DFT code, 127 runs (167 atoms): 453 to 4,989 s each on 16 vCPUs (AMD EPYC, Intel Xeon).", "HSE06 single point in our DFT code, 4 runs (167 atoms): 740 to 1,771 s each on 16 vCPUs (Intel Xeon).", "r²SCAN relaxation in our DFT code, with no result as it passed its time limit: 21,604 s on 16 vCPUs (Intel Xeon)."]}